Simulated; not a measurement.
{"material": "amorphous SiO₂/largely crystalline HfO₂ with an oxide layer of 75% Zr and 25% B", "family": "dipole layers between amorphous silica and largely crystalline hafnia", "design": {"dopant": "B", "codopant": "Zr", "share": 75}, "added_cations_1e14_per_cm2": {"B": 1.81, "Zr": 5.44}, "method": "Learned potentials made this structure. NEP89 quenched the two films, and PET-MAD relaxed them, and then, with every mass set to 25 u, melted the middle of the stack at 5000 K, held it at 3200 K for 4.5 ps, cooled it to 1400 K in 9 ps and then to 100 K, and relaxed it. r²SCAN at 500 eV (PAW, Γ point, dipole correction) then relaxed it for up to 12 steps, towards 0.12 eV/Å. Atoms tagged 0 stayed where the potentials put them, and those tagged 2 moved as one body. The undoped stacks' and crystalline oxides' values were calculated beforehand in the DFT code, with the same PAW files. A threshold shift is the vacuum step of a blank, which is the same stack with a layer of HfO₂, less this stack's.", "check_against_measurements": "This method missed its check: for six elements, differences between mean shifts were 0.32 V off, where 0.25 was allowed and predicting no change gives 0.44. That supports a large change's direction, and not its size. The other quantities are unchecked. No measured shift was compared for B. No measured shift was compared for Zr.", "limits": "There is no silicon channel, gate metal or fixed charge, and the layer was put at the interface by hand. The potentials have no explicit long-range electrostatics. PET-MAD's energies favour large dipoles more than r²SCAN's do, so it probably exaggerates differences between layers. The slab's free faces can set its gap. The melt's height is fixed by an assumed volume for each oxide, which the added thickness mostly repeats.", "note": "This is one small glass. Its step scatters from glass to glass by 0.6 to 1.2 V, depending on the layer, so only the mean of many is a prediction. A state's shares are as the DFT code divides it among the atoms, and another division would give other shares.", "zero_of_the_shifts": "The blank only adds HfO₂ to HfO₂, which should shift nothing, yet its vacuum step lies 0.26 ± 0.05 V from that of the stack with no layer, for an unknown cause. So the zero of these shifts is unsure by about that much, and those from the blank were mostly more negative than the measured ones. This layer's mean shift is negative from the blank and positive from the stack with no layer, so the calculation doesn't show which way it moves a threshold.", "threshold_shift_of_all_cells_V": {"mean": -0.106, "standard_error": 0.074, "cells": 128, "mean_from_the_stack_with_no_layer": 0.158}, "r2SCAN": {"vacuum_step_hafnia_less_silica_eV": -2.505, "slab_gap_eV": 3.588, "highest_filled_state_shares": {"Si": 0.03, "O": 0.95, "Hf": 0.01, "B": 0.0, "Zr": 0.01}, "lowest_empty_state_shares": {"Si": 0.0, "O": 0.37, "Hf": 0.23, "B": 0.0, "Zr": 0.4}, "threshold_shift_V": 0.899, "largest_force_left_eV_per_angstrom": 0.118, "dopants": {"B": {"effective_coordination_number": 2.9, "oxygen_bond_angstrom": 1.376, "share_of_its_oxygens_on_Si": 0.67, "share_of_its_oxygens_on_Hf": 0.17}, "Zr": {"effective_coordination_number": 5.49, "oxygen_bond_angstrom": 2.097, "share_of_its_oxygens_on_Si": 0.35, "share_of_its_oxygens_on_Hf": 0.62}}, "Si_O_Si_bridges": 40, "oxygens_on_one_Si": 16, "O_O_bonds": 0}, "structure_from_the_learned_potentials": {"cell_angstrom": [10.5, 10.5, 29.0], "elements": "Si Si O O Si O O Si O Si Si Si O O O O Si Si O O O O Si O O O O O Si O Si O O O O O Si O Si O Si O O O O O O O O O Si O Si Si Si Si O Si O O O O O Si Si O O O O O O Si O Hf O Hf O O O O O O O O O Hf O Hf Hf O O O O O O Hf Hf O Hf Hf O O O O O O Hf Hf O Hf Hf Hf O O Hf O Hf O O Hf O Hf O O Hf Hf O Hf O O O O O O Hf O O O O Hf O Hf O O O B Zr O O B O O Zr Zr O O O O Zr O Zr O O O Zr O O", "tags": "01100001000110100010110101011010010101101011100000010111000111101101010122212111112121121221121211112112222111212221222222221211222111221122111111111111111111111111111", "positions_angstrom": [[4.136, 7.156, 6.357], [8.181, 9.902, 13.091], [8.358, 8.816, 14.28], [8.192, 3.64, 8.675], [0.783, 10.255, 6.009], [3.46, 0.611, 9.041], [5.888, 6.121, 8.576], [3.876, 6.329, 11.669], [10.328, 5.417, 7.954], [1.398, 2.364, 6.502], [1.23, 7.497, 5.928], [8.159, 4.542, 14.149], [8.602, 9.221, 11.651], [1.045, 3.868, 6.079], [3.263, 2.536, 10.563], [9.166, 0.664, 8.874], [3.33, 0.616, 7.434], [4.938, 7.411, 8.972], [1.448, 6.215, 15.531], [4.761, 0.127, 6.894], [5.731, 3.279, 13.281], [5.612, 3.91, 10.696], [5.347, 4.935, 7.554], [2.818, 0.097, 11.75], [4.253, 4.158, 8.463], [4.979, 5.884, 12.759], [7.31, 9.97, 7.11], [0.971, 6.079, 10.028], [9.975, 8.422, 11.211], [4.71, 5.647, 6.238], [8.737, 3.564, 10.183], [0.608, 2.029, 7.884], [0.932, 1.259, 5.374], [1.133, 0.773, 10.064], [3.703, 7.352, 7.916], [3.327, 5.058, 10.811], [5.804, 9.42, 7.178], [6.631, 10.479, 13.407], [6.579, 3.69, 11.99], [8.168, 1.87, 6.728], [10.482, 1.519, 9.268], [9.794, 10.191, 6.605], [0.127, 9.317, 18.402], [4.463, 9.433, 14.782], [0.567, 4.64, 12.379], [0.265, 6.257, 5.485], [1.03, 7.616, 7.558], [5.348, 8.243, 6.11], [2.071, 10.156, 7.027], [5.714, 8.797, 8.682], [7.937, 3.423, 7.102], [10.112, 2.74, 10.219], [8.584, 0.428, 7.352], [2.694, 1.016, 10.398], [4.109, 3.86, 10.09], [10.474, 5.649, 11.267], [6.418, 3.913, 6.925], [10.377, 4.962, 6.392], [2.784, 7.264, 5.5], [4.441, 7.376, 10.53], [9.305, 0.565, 13.291], [7.739, 2.813, 11.221], [2.133, 2.471, 17.847], [0.256, 6.779, 8.723], [5.628, 0.101, 14.73], [10.043, 7.021, 12.03], [2.973, 2.084, 6.804], [9.939, 7.998, 9.585], [0.846, 8.879, 5.158], [9.133, 5.072, 10.568], [8.918, 4.305, 6.147], [2.884, 9.549, 15.167], [3.61, 0.395, 23.778], [10.229, 7.393, 22.315], [6.096, 2.144, 22.014], [8.464, 5.52, 19.739], [6.093, 5.643, 22.022], [4.695, 7.383, 20.207], [2.183, 3.831, 20.026], [7.185, 2.192, 18.079], [6.586, 10.484, 16.081], [4.753, 3.809, 16.403], [0.844, 9.141, 22.022], [1.167, 2.429, 15.279], [0.842, 5.644, 22.028], [3.317, 5.705, 19.664], [3.134, 3.861, 14.301], [2.316, 2.144, 23.406], [6.161, 0.414, 18.403], [8.858, 3.892, 23.783], [8.819, 2.149, 21.819], [10.081, 2.193, 18.199], [2.3, 0.272, 19.27], [3.572, 2.15, 21.822], [4.97, 9.118, 18.254], [10.229, 3.893, 22.311], [3.559, 9.175, 19.73], [3.788, 6.342, 15.21], [0.772, 3.879, 18.613], [8.56, 2.143, 19.698], [6.094, 9.142, 22.019], [7.475, 7.345, 19.704], [9.96, 3.93, 20.181], [3.57, 9.141, 21.826], [3.607, 3.893, 23.781], [8.816, 5.642, 21.826], [2.315, 5.642, 23.411], [6.016, 7.318, 18.346], [7.026, 7.555, 16.562], [8.923, 9.289, 19.733], [2.315, 9.142, 23.41], [8.33, 9.231, 16.19], [8.858, 0.396, 23.773], [8.856, 7.393, 23.785], [7.564, 9.142, 23.407], [4.719, 5.762, 18.253], [10.232, 0.394, 22.306], [6.417, 3.892, 23.832], [3.567, 5.642, 21.825], [7.566, 2.144, 23.403], [3.606, 7.392, 23.779], [4.982, 0.394, 22.308], [6.419, 0.395, 23.832], [1.167, 3.892, 23.838], [3.36, 2.085, 19.631], [7.564, 5.642, 23.409], [7.398, 3.855, 19.971], [5.803, 3.777, 18.206], [1.169, 0.394, 23.832], [1.166, 7.395, 23.842], [6.416, 7.394, 23.835], [10.012, 7.328, 20.011], [2.28, 7.656, 19.391], [9.642, 7.693, 16.72], [4.978, 3.893, 22.307], [8.818, 9.139, 21.824], [4.678, 3.812, 19.955], [9.779, 0.261, 16.232], [0.844, 2.145, 22.019], [4.979, 7.391, 22.309], [4.657, 1.396, 14.912], [5.018, 4.803, 14.474], [9.777, 5.437, 18.052], [4.649, 1.877, 18.068], [9.95, 0.478, 20.216], [1.863, 9.802, 12.4], [1.808, 5.299, 13.773], [2.508, 8.221, 16.081], [7.426, 0.458, 20.006], [2.646, 6.896, 15.636], [7.733, 9.502, 18.137], [0.809, 9.247, 11.72], [0.859, 0.606, 17.725], [9.932, 1.676, 14.775], [1.99, 9.653, 13.787], [7.2, 5.368, 17.976], [4.74, 0.435, 20.172], [2.436, 0.259, 16.218], [3.26, 2.406, 15.866], [2.569, 6.709, 12.584], [8.441, 6.071, 16.429], [7.61, 4.828, 12.667], [1.839, 5.569, 18.203], [8.554, 3.028, 14.551], [0.574, 7.261, 18.213], [6.967, 5.042, 15.205], [9.362, 5.466, 14.73]]}, "structure_after_r2SCAN": {"cell_angstrom": [10.5, 10.5, 29.0], "elements": "Si Si O O Si O O Si O Si Si Si O O O O Si Si O O O O Si O O O O O Si O Si O O O O O Si O Si O Si O O O O O O O O O Si O Si Si Si Si O Si O O O O O Si Si O O O O O O Si O Hf O Hf O O O O O O O O O Hf O Hf Hf O O O O O O Hf Hf O Hf Hf O O O O O O Hf Hf O Hf Hf Hf O O Hf O Hf O O Hf O Hf O O Hf Hf O Hf O O O O O O Hf O O O O Hf O Hf O O O B Zr O O B O O Zr Zr O O O O Zr O Zr O O O Zr O O", "tags": "01100001000110100010110101011010010101101011100000010111000111101101010122212111112121121221121211112112222111212221222222221211222111221122111111111111111111111111111", "positions_angstrom": [[4.136, 7.156, 6.357], [8.308, 10.158, 12.816], [8.548, 9.071, 13.991], [8.192, 3.64, 8.675], [0.783, 10.255, 6.009], [3.46, 0.611, 9.041], [5.888, 6.121, 8.576], [3.814, 6.406, 11.624], [10.328, 5.417, 7.954], [1.398, 2.364, 6.502], [1.23, 7.497, 5.928], [8.419, 4.846, 13.904], [8.729, 9.41, 11.428], [1.045, 3.868, 6.079], [3.313, 2.563, 10.563], [9.166, 0.664, 8.874], [3.33, 0.616, 7.434], [4.938, 7.411, 8.972], [1.77, 6.572, 15.451], [4.761, 0.127, 6.894], [5.936, 3.678, 13.304], [5.665, 3.975, 10.671], [5.347, 4.935, 7.554], [2.879, 0.144, 11.715], [4.253, 4.158, 8.463], [5.102, 6.226, 12.571], [7.31, 9.97, 7.11], [1.06, 6.149, 10.006], [10.043, 8.476, 11.122], [4.71, 5.647, 6.238], [8.805, 3.632, 10.143], [0.608, 2.029, 7.884], [0.932, 1.259, 5.374], [1.146, 0.815, 10.085], [3.703, 7.352, 7.916], [3.368, 5.071, 10.822], [5.804, 9.42, 7.178], [6.754, 10.702, 13.118], [6.691, 3.926, 11.931], [8.168, 1.87, 6.728], [10.485, 1.522, 9.262], [9.794, 10.191, 6.605], [0.542, 9.716, 17.977], [4.605, 9.789, 14.616], [0.553, 4.626, 12.269], [0.265, 6.257, 5.485], [1.03, 7.616, 7.558], [5.348, 8.243, 6.11], [2.071, 10.156, 7.027], [5.714, 8.797, 8.682], [7.937, 3.423, 7.102], [10.142, 2.758, 10.208], [8.584, 0.428, 7.352], [2.716, 1.062, 10.374], [4.151, 3.89, 10.089], [10.527, 5.712, 11.201], [6.418, 3.913, 6.925], [10.377, 4.962, 6.392], [2.784, 7.264, 5.5], [4.293, 7.459, 10.461], [9.403, 0.848, 13.057], [7.829, 2.964, 11.254], [2.5, 2.922, 17.462], [0.256, 6.779, 8.723], [5.818, 0.409, 14.469], [10.056, 7.079, 11.961], [2.973, 2.084, 6.804], [9.949, 8.005, 9.531], [0.846, 8.879, 5.158], [9.224, 5.155, 10.42], [8.918, 4.305, 6.147], [3.03, 9.907, 15.014], [4.104, 0.882, 23.348], [10.724, 7.88, 21.884], [6.59, 2.63, 21.584], [8.988, 6.05, 19.324], [6.588, 6.129, 21.591], [5.163, 7.889, 19.803], [2.658, 4.297, 19.623], [7.592, 2.66, 17.693], [6.875, 10.881, 15.748], [5.138, 4.234, 16.149], [1.339, 9.628, 21.592], [1.367, 3.172, 14.768], [1.337, 6.131, 21.597], [3.79, 6.208, 19.265], [3.459, 4.378, 14.224], [2.811, 2.631, 22.976], [6.575, 0.88, 18.021], [9.353, 4.379, 23.353], [9.314, 2.635, 21.388], [10.453, 2.753, 17.807], [2.73, 0.76, 18.935], [4.066, 2.637, 21.392], [5.378, 9.595, 17.849], [10.724, 4.38, 21.881], [3.983, 9.649, 19.316], [4.185, 6.878, 15.209], [1.228, 4.388, 18.219], [8.974, 2.636, 19.288], [6.589, 9.629, 21.589], [7.953, 7.857, 19.337], [10.446, 4.455, 19.778], [4.065, 9.628, 21.395], [4.102, 4.38, 23.35], [9.311, 6.129, 21.396], [2.81, 6.129, 22.981], [6.478, 7.831, 17.975], [7.429, 8.023, 16.196], [9.38, 9.677, 19.305], [2.81, 9.628, 22.979], [8.711, 9.74, 15.814], [9.353, 0.882, 23.343], [9.351, 7.88, 23.354], [8.059, 9.628, 22.977], [5.221, 6.244, 17.899], [10.727, 0.88, 21.876], [6.912, 4.379, 23.402], [4.061, 6.129, 21.394], [8.061, 2.631, 22.973], [4.101, 7.879, 23.349], [5.477, 0.88, 21.878], [6.914, 0.882, 23.402], [1.661, 4.378, 23.408], [3.808, 2.559, 19.232], [8.059, 6.128, 22.979], [7.889, 4.364, 19.569], [6.284, 4.275, 17.847], [1.664, 0.881, 23.402], [1.661, 7.882, 23.412], [6.911, 7.88, 23.405], [10.486, 7.781, 19.59], [2.737, 8.13, 18.974], [10.036, 8.201, 16.263], [5.473, 4.38, 21.877], [9.313, 9.626, 21.394], [5.166, 4.262, 19.567], [10.118, 0.799, 15.893], [1.339, 2.632, 21.589], [5.474, 7.878, 21.878], [4.894, 1.734, 14.617], [5.294, 5.359, 14.332], [10.273, 5.949, 17.602], [5.041, 2.302, 17.662], [10.462, 0.954, 19.692], [1.924, 9.844, 12.33], [1.641, 5.255, 13.832], [2.697, 8.604, 16.023], [7.903, 0.927, 19.596], [2.964, 7.271, 15.494], [8.128, 9.918, 17.759], [0.899, 9.242, 11.663], [1.143, 1.085, 17.558], [10.214, 2.098, 14.355], [2.041, 9.751, 13.72], [7.691, 5.884, 17.623], [5.209, 0.908, 19.763], [2.591, 0.719, 15.912], [3.637, 2.854, 15.589], [2.542, 6.624, 12.634], [8.856, 6.568, 16.044], [7.764, 5.128, 12.465], [2.342, 6.031, 17.849], [8.714, 3.314, 14.331], [1.113, 7.726, 17.603], [7.341, 5.524, 14.961], [9.777, 5.64, 14.434]]}, "run_times": ["melt and quench of 2 cells with the learned potential PET-MAD, 64 runs (167 atoms): 2,121 to 6,222 s each on 4 vCPUs (AMD EPYC, Intel Xeon).", "r²SCAN relaxation, 128 runs (167 atoms): 126 to 1,137 s each on 16 vCPUs (AMD EPYC, Intel Xeon).", "HSE06 single point, 4 runs (167 atoms): 639 to 1,405 s each on 16 vCPUs (AMD EPYC, Intel Xeon)."]}